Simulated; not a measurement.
{"formula": "Ba2P2Se6", "space_group": "P2_1/c", "property": "point defect", "of": {"defect": "Se vacancy", "site": ["Se", "4e", 0.3257, 0.5175, 0.2571]}, "method": {"name": "r²SCAN+rVV10 supercell at one k-point, searched from several starting structures in PBEsol, corrected for its size, and set against HSE06's band edges", "program": "VASP 6.6.1, with our DFT code for the band edges and the permittivity, and pydefect 0.10.1 for the correction", "known_error": "Seven anion vacancies' levels were 0.6 eV from measured ones on average; formation energies were 0.5 eV off for Schottky and Frenkel pairs, nearly all in halides, and a like calculation of neutral oxygen vacancies was 0.8 eV off."}, "notes": ["The remaining notes are on the crystal's structure and ground state.", "The gap in r²SCAN+rVV10 is typically 20 to 30% too narrow, by our tests."], "caution": "Some of these results are doubtful; see the notes after them.", "values": {"host_band_gap_eV": 3.13, "stable_charges": [2, 1, 0], "transition_levels": [{"charges": "+2/+1", "above_valence_band_eV": 0.06, "below_conduction_band_eV": 3.07}, {"charges": "+1/0", "above_valence_band_eV": 0.4, "below_conduction_band_eV": 2.73}], "formation_energy_with_fermi_level_at_valence_band_top_eV": {"+2": 0.13, "+1": 0.19, "0": 0.58}, "formation_energy_with_fermi_level_in_mid_gap_eV": 0.58, "growth_for_these_energies": {"favours_the_defect": "most", "chemical_potentials_from_elements_at_0_K_eV": {"Se": -0.64}, "in_equilibrium_with": ["elemental P", "solid BaSe from the Materials Project"]}, "opposite_growth": {"chemical_potentials_from_elements_at_0_K_eV": {"Se": 0.0}, "in_equilibrium_with": ["elemental Se"], "adds_to_formation_energy_eV": 0.64}, "unpaired_electrons": {"+2": 0, "+1": 1, "0": 0}, "capture_of_a_carrier": {"charge_before": 1, "captures": "electron", "zero_phonon_line_eV": 2.73, "relaxation_energy_eV": 0.62, "mean_phonon_energy_meV": 34, "huang_rhys_factor": 18.3, "classical_barrier_to_nonradiative_capture_eV": 1.78, "emission_peak_if_radiative_eV": 2.11, "emission_width_at_300_K_eV": 0.45}}, "structure": {"cell": {"a": 7.045, "b": 7.857, "c": 12.437, "beta": 123.68}, "sites": [["Ba", "4e", 0.2099, 0.0921, 0.2499], ["P", "4e", 0.1049, 0.6117, 0.0598], ["Se", "4e", 0.1455, 0.2022, 0.9633], ["Se", "4e", 0.2839, 0.7063, 0.9734], ["Se", "4e", 0.3257, 0.5175, 0.2571]], "relaxed_in": "r²SCAN+rVV10", "starting_structure": "a measured one from the Crystallography Open Database"}, "ground_state": {"method": "r²SCAN+rVV10", "program": "our DFT code", "energy_above_hull_meV_per_atom": 0, "magnetic_order": "none"}, "notes_on_the_results": {"notes": ["Charges from +2 to −2 were calculated, in a supercell of 60 atoms whose images lie 10.6 Å apart. There, at one mean-value k-point, away from Γ, VASP relaxed eleven defect structures with PBEsol, and then, with r²SCAN+rVV10, the best at each charge that the defect held. A relaxation stops, often at its first step in the second functional, once it is predicted to gain under 4 meV more in the first or 8 meV in the second, and that gain is counted. One that runs out of steps may have up to 50 meV left. The size correction (after Kumagai and Oba) uses a static permittivity of 8.8 to 10.3 by axis. Of three sites it is on the one that is lowest at a charge of 0, by 0.05 and 0.09 eV in PBEsol. Its other charges were started only there, and on another site its levels may differ.", "Aligned by the mean electrostatic potential, HSE06's valence-band top lies 0.33 eV below r²SCAN+rVV10's, and its conduction-band bottom 0.26 eV above r²SCAN+rVV10's, whose gap is 2.54 eV with the supercell's settings. Unless it is said below, a deep level stays put while those edges move, so its depth changes by that edge's shift.", "At a charge of 0, its nearest P (at first 2.18 Å away) moves about 0.3 Å inwards. At a charge of +1, with one unpaired electron and 71% of the atoms' spin on one P and two Se, its nearest P (at first 2.18 Å away) moves by under 0.05 Å on average. At a charge of +2, its nearest P (at first 2.18 Å away) moves about 0.9 Å outwards, and one P and one Se have formed a bond of 2.50 Å.", "At a charge of +1 the defect can capture an electron from the conduction-band bottom, which frees 2.73 eV. The atoms then move, by 4.2 amu^½ Å in mass-weighted distance, and give 0.62 eV to phonons, so the emission peaks at 2.11 eV. Of that relaxation, 0.11 eV is the correction for the cell's size, mostly for the ions' polarisation beyond it. The motion and its forces are only those within the cell. By the forces that set off that motion, the phonons' mean energy is 34 meV, and so the Huang–Rhys factor is 18. That makes the band 0.34 eV wide at half its height in the cold, and 0.45 eV at 300 K. The two states' parabolas cross 1.8 eV up, which is the classical barrier to capture without light. Any error in HSE06's gap passes into these energies. Stiff modes rule the phonons' mean energy, so the Huang–Rhys factor is a lower bound. The electron is taken from its band's edge, though by this method it first traps itself in this crystal, by perhaps 0.25 eV, which would lower the zero-phonon line by as much. In our tests in GaN, this method's emission peaks were 0.15 to 0.9 eV too low.", "That near the valence-band top, and at so high a charge, (+2/+1) may not lie in the gap at all, given the error of the correction for the cell's size.", "The level (+2/+1) lies inside r²SCAN's own valence band, and would leave the gap if it moved with that edge to HSE06's. HSE06 often makes so wide a gap too narrow, by a few tenths of an eV or, in the widest, by over 2 eV, so levels may lie further from one edge or both than is given, and one just inside the true gap may be missed. The edges' error also passes into the formation energies of charged states, and of those with a shallow or localised carrier.", "The remaining notes are on the crystal's structure and ground state.", "Learned potentials relaxed some other structures of this formula and put them higher, and DFT didn't calculate them, so one may still be lower."]}, "run_times": {"this_property": ["Our DFT code, r²SCAN single point, 2 runs (20 atoms): 11 s (24 k-points) and 58 s (72 k-points) on 4 vCPUs (Intel Xeon).", "Our DFT code, r²SCAN single point with band energies, 2 runs (20 atoms, 24 k-points): 19 s (bands at 65 k-points) and 27 s (bands at 55 k-points) on 16 vCPUs (AMD EPYC).", "Our DFT code, r²SCAN single point with band energies, 2 runs (20 atoms): 26 s (24 k-points, bands at 15 k-points) and 27 s (36 k-points, bands at 4 k-points) on 4 vCPUs.", "Our DFT code, HSE06 single point with band energies (20 atoms, 24 k-points, bands at 3 k-points): 3.5 min on 32 vCPUs (AMD EPYC).", "Our DFT code, r²SCAN DFPT Γ-point phonons, permittivity and Born charges with their ground state (20 atoms, 36 k-points, further k-points of its own for the field's response): 2.4 min on 16 vCPUs (AMD EPYC).", "pydefect, finite-size charge corrections, 10 runs: 2 to 3 s each on 4 vCPUs (AMD EPYC), summing to 26 s.", "Its runs, timed or not, include those on the perfect crystal, and any on an element, but not those behind its hull of competing phases."]}}